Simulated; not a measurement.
{"formula": "Ce2O3", "space_group": "P-3m1", "property": "refractive index and optical absorption", "method": {"name": "r²SCAN+U by independent particles, moved to HSE06's gap, without excitons, local fields, phonons or spin–orbit coupling", "program": "dft", "known_error": "We have no test on magnets, and in our tests on 54 other crystals with direct gaps over 1.2 eV, it missed the refractive index measured below the gap by 3% on average."}, "notes": ["Spin–orbit coupling, which is left out, splits a partly filled f shell, and may change the gap and this spectrum markedly.", "The onsets share the error of HSE06's gap. We have no test on such magnets, and in our tests on 44 magnetic insulators of 3d metals HSE06 missed the measured gap by 0.7 eV on average.", "The remaining notes are on the crystal's structure and ground state.", "A real form can lie above another if it is made at high pressure or temperature. DFT can also misrank two forms, as r²SCAN puts rutile above anatase, and hcp Co above bcc.", "In our tests on UO₂, CeO₂ and CeF₃, the gap in r²SCAN+U was about 1 to 3 eV too narrow (against the measured gaps in Chen and Kaltsoyannis, J. Phys. Chem. C 126, 11426, 2022; Lukens et al., Chemical Science, 2023; and Itoh et al., Journal of Luminescence, 2009).", "r²SCAN+U can choose the wrong magnetic order, or give one to a crystal that really has none."], "caution": "Some of these results are doubtful; see the notes after them.", "structure": {"cell": {"a": 3.877, "c": 6.091}, "sites": [["Ce", "2d", "1/3", "2/3", 0.2458], ["O", "1a", 0, 0, 0], ["O", "2d", "1/3", "2/3", 0.6457]], "relaxed_in": "r²SCAN+U (U = 1 eV on Ce)", "starting_structure": "a calculated one from the Materials Project"}, "values": {"refractive_index_at_long_wavelengths": 2.07, "electronic_permittivity": 4.27, "refractive_index_at_589_nm": 2.13, "birefringence_at_long_wavelengths": 0.013, "birefringence_at_589_nm": 0.009, "abbe_number": 17, "onset_of_direct_absorption_at_1_per_μm_eV": 2.99, "onset_above_band_gap_eV": 0.04, "onset_of_direct_absorption_at_10_per_μm_eV": 3.05, "direct_absorption_at_589_nm_per_μm": 0, "efficiency_of_an_ideal_solar_cell_0.5_μm_thick_by_direct_absorption_percent": 4.6}, "measured": ["The measured optical gap is 2.4 eV, at an unstated temperature, on a single crystal, taken here to be of the form with space group P-3m1 (quoted by Boust et al., arXiv:2110.00400, 2021).", "A measured optical gap includes the effect of vibrations, which usually narrow it, by as much as 1 eV in the widest gaps. The exciton's binding lowers it too, and only some calculations include that. It can lie above a calculated one where the gap is indirect or forbidden, or where it is read from a Tauc plot, which depends on the kind of transition that is assumed.", "Measured: refractive index 1.95.", "Measured: refractive index 2.19."], "ground_state": {"method": "r²SCAN+U", "program": "dft", "energy_above_hull_meV_per_atom": 24, "magnetic_order": "antiferromagnetic"}, "notes_on_the_results": {"notes": ["Every transition is moved up by 1.66 eV, which makes the least direct gap 2.99 eV, as in HSE06. The band gap in HSE06 is 2.95 eV, and without phonons nothing is absorbed between the two.", "The transition across r²SCAN+U's least direct gap, at K, is weak: its Kane energy 2|p|²/m is 0.08 eV, as a mean over polarisations (0.11 across c and 0.00 along c). No transition at that point up to 3.0 eV higher has a mean Kane energy of 1 eV. But absorption is strong just above that gap, so the transition across the least direct gap doesn't describe the edge.", "The polarisations' onsets lie close together: their spread, from where one reaches 1 per μm to where all do, is 0.01 eV.", "Up to 10 eV, the mean ε₂, smoothed by 0.1 eV, has 5 peaks, of which the lowest in energy and the most prominent are 1.3 at 3.2 eV, 0.62 at 4.2 eV, 0.60 at 5.5 eV and 6.7 at 9.6 eV.", "Sunlight (AM1.5G) offers 2.1 mA/cm² above the band gap of 2.95 eV, of which a film 500 nm thick on a mirror, with no reflection at its front, absorbs 1.9. With only the radiative loss of a perfect absorber with that gap, a film's efficiency would be 4.6%. That is as uncertain as the absorption near the edge.", "The shift exceeds the gap that it corrects, so the strength of the absorption near the edge is uncertain. Where that absorption is strong, the index is uncertain too, even at long wavelengths. In a magnet one shift for all transitions is crude, and those within an ion's own shell, which colour many such crystals, are missing. r²SCAN+U misplaces the f levels of Ce, so the transitions from or to them are unreliable.", "The remaining notes are on the crystal's structure and ground state.", "The crystal lies 24 meV per atom above another structure of this formula, one from the Materials Project in space group Ia-3."]}, "run_times": {"this_property": ["HSE06 single point with band energies (5 atoms, 108 k-points, bands at 2 k-points, spin-polarised): 29 s on 16 vCPUs (AMD EPYC).", "r²SCAN+U single point with independent-particle optics, 2 runs (5 atoms, 576 k-points, spin-polarised): 20 s (1 k-point for the optics, 32 empty bands) and 6.0 min (42 empty bands, k·p interpolation between the k-points) on 4 vCPUs (AMD EPYC).", "Together these used 33 vCPU-minutes."]}}